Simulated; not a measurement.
{"material": "amorphous Mg₀.₆Al₀.₄O₁.₂ on monolayer MoS₂", "family": "amorphous insulators on monolayer channels", "design": {"channel": "MoS2", "host": "Mg", "guest": "Al", "share": 0.4, "nitrogen": 0}, "what": "one periodic stack of amorphous Mg₀.₆Al₀.₄O₁.₂ and monolayer MoS₂, with two interfaces", "formula": "Al26Mg39Mo12H8O82S24", "method": "A stack is periodic, with one perfect trigonal prismatic sheet of 12 formula units between the two faces of a film of the insulator. The film was melted and quenched alone by the learned potential PET-MAD, with every mass set to 25 u, and four hydrogens on each face, which extra anions balance (two H₂O in an oxide). Restraints kept it within 21 Å, the anions apart, and each hydrogen on an anion near its face. That potential, with D3's dispersion, laid the sheet on the film and set the stack's height. Then r²SCAN+rVV10 relaxed its atoms for up to about eight steps at Γ, and r²SCAN at one other k-point lined up the sheet and the film's middle by the potentials at their atoms. The insulator's edges are medians over 6 cells of the glass alone, which PET-MAD quenched and r²SCAN relaxed. They are from PBE0 with 1/ε∞ of exact exchange, in one snapshot of PET-MAD's zero-point and 300 K vibrations. The sheet is cut from the 2H crystal, as r²SCAN+rVV10 relaxes that. Its edges are the free sheet's in HSE06, each moved as spin–orbit coupling moves r²SCAN's. The code is our DFT code, but for the crystal, the spin–orbit shifts and the glass's ε∞, which are VASP's.", "check_against_measurements": {"summary": "This method failed its check, against 20 barriers for holes by photoemission on MoS₂ and WS₂ of one or more layers. A change of insulator was 1.31 eV off (root mean square), where 0.5 was allowed and predicting no change gives 1.28. The values were 1.0 eV off, and the worst, one each of TiO₂ and ZnO, 2.5 eV. Three changes of channel on silica were 0.95 eV off, against 0.57. Six conduction edges by internal photoemission were from 0.4 eV too low to 1.4 eV too high. These figures are from before hydrogen was tethered to the anions in the melt. The channel's gap, which the barrier for electrons subtracts, is unchecked, as are the density, the permittivity and the bonds.", "properties": {}}, "caveats": ["The barriers rest on the dipoles of the film's faces, which the potential and the assumed amount of hydrogen set, and the standard errors leave that out. The potential feels no long-range field, and nothing keeps a film unpolarised. So a stack's barriers are for the film's middle, between faces whose own can differ by 2 eV. An insulator that is grown on a sheet may meet it quite differently, and its screening of the sheet's gap isn't included.", "A stack has a gap if r²SCAN gives it over 0.3 eV at its one k-point. The others are averaged in, and the mean is unsound if they are the majority.", "By our own rule, a cell is partly crystallised if its cations' strongest Bragg peak is over half a perfect crystal's. Glassy ones have 0.15 to 0.4 of it, and some lie between.", "The hybrid's gaps of these glasses can miss those of real films by about 2 eV either way. Silica's is 9.9 eV against a measured 8.9 (Afanas'ev and Stesmans, 2000).", "The quick quench leaves defects in some films, such as molecules of water, or silicon with under four anions."], "this_stack": {"electron_barrier_ev": 2.064, "hole_barrier_ev": 2.247, "r2scan_gap_at_one_k_point_ev": 1.982}, "mean_of_all_stacks": {"electron_barrier_ev": 2.762, "hole_barrier_ev": 1.548, "percent_with_a_gap": 100.0}, "partly_crystallised": false, "strongest_bragg_peak_of_the_cations": 0.219, "closest_pair_across_without_hydrogen": {"atoms": "S–O", "angstrom": 2.72}, "hydrogens_on_no_anion": 0, "oxygens_with_two_or_more_hydrogens": 0, "quench_ps": 15.0, "structure_from_learned_potential": {"lattice_angstrom": [[11.0, 0.0, 0.0], [-5.5, 9.526, 0.0], [0.0, 0.0, 26.064]], "sites_fractional": [["Mo", 0.1692, 0.6651, 0.0567], ["S", 0.836, 0.3316, 0.9965], ["S", 0.8362, 0.3314, 0.1159], ["Mo", 0.3359, 0.9989, 0.0561], ["S", 0.0034, 0.6655, 0.9971], ["S", 0.0022, 0.6653, 0.1162], ["Mo", 0.1693, 0.1665, 0.056], ["S", 0.8347, 0.8341, 0.9978], ["S", 0.837, 0.8353, 0.1157], ["Mo", 0.3355, 0.4989, 0.0562], ["S", 0.0027, 0.166, 0.9963], ["S", 0.0036, 0.1674, 0.1159], ["Mo", 0.5019, 0.8323, 0.0562], ["S", 0.1692, 0.4997, 0.9968], ["S", 0.169, 0.4984, 0.116], ["Mo", 0.501, 0.3304, 0.056], ["S", 0.1675, 0.9983, 0.9967], ["S", 0.1695, 0.0002, 0.1157], ["Mo", 0.6685, 0.6663, 0.0568], ["S", 0.3358, 0.3325, 0.9963], ["S", 0.3357, 0.3323, 0.1156], ["Mo", 0.8355, 0.0009, 0.0566], ["S", 0.5026, 0.6659, 0.9967], ["S", 0.501, 0.666, 0.1159], ["Mo", 0.669, 0.1651, 0.0564], ["S", 0.3349, 0.8313, 0.9966], ["S", 0.3357, 0.8328, 0.1159], ["Mo", 0.837, 0.4979, 0.0562], ["S", 0.5038, 0.1661, 0.9968], ["S", 0.5019, 0.1652, 0.1159], ["Mo", 0.002, 0.832, 0.0565], ["S", 0.6695, 0.4994, 0.9969], ["S", 0.6687, 0.4955, 0.115], ["Mo", 0.003, 0.3323, 0.0561], ["S", 0.6688, 0.9989, 0.9967], ["S", 0.668, 0.9992, 0.116], ["Mg", 0.6717, 0.7376, 0.5137], ["Mg", 0.0169, 0.3147, 0.6318], ["Mg", 0.2692, 0.6957, 0.6948], ["Al", 0.0076, 0.4963, 0.717], ["O", 0.0427, 0.1792, 0.4643], ["Mg", 0.0324, 0.7652, 0.5206], ["Mg", 0.3421, 0.3761, 0.6656], ["O", 0.3801, 0.3278, 0.5899], ["O", 0.3728, 0.0903, 0.7911], ["O", 0.2944, 0.3417, 0.7442], ["O", 0.9512, 0.0332, 0.7494], ["Mg", 0.9922, 0.5184, 0.4305], ["Mg", 0.1395, 0.1851, 0.8603], ["O", 0.7007, 0.3202, 0.3382], ["O", 0.6841, 0.996, 0.7761], ["Al", 0.119, 0.0517, 0.6396], ["Al", 0.6973, 0.9945, 0.5145], ["O", 0.6821, 0.6452, 0.2131], ["O", 0.1663, 0.0883, 0.371], ["Mg", 0.0321, 0.4172, 0.3149], ["O", 0.5417, 0.0463, 0.6651], ["O", 0.0021, 0.4062, 0.5682], ["O", 0.6155, 0.8632, 0.5626], ["O", 0.1098, 0.8725, 0.2956], ["Al", 0.3788, 0.995, 0.6338], ["Mg", 0.2877, 0.5222, 0.407], ["O", 0.3535, 0.3159, 0.3127], ["O", 0.4227, 0.7762, 0.7438], ["O", 0.83, 0.1652, 0.6563], ["Al", 0.6095, 0.666, 0.6658], ["O", 0.912, 0.6321, 0.4626], ["O", 0.3936, 0.5965, 0.3406], ["O", 0.3455, 0.2183, 0.4896], ["Al", 0.0372, 0.385, 0.8102], ["O", 0.4134, 0.4346, 0.4098], ["O", 0.7055, 0.6112, 0.627], ["O", 0.1289, 0.6502, 0.7477], ["O", 0.9587, 0.8875, 0.6494], ["Mg", 0.9925, 0.307, 0.5064], ["Al", 0.9783, 0.2319, 0.4104], ["Al", 0.9107, 0.8451, 0.8522], ["Mg", 0.9941, 0.6493, 0.8], ["O", 0.4571, 0.8714, 0.8428], ["Al", 0.6712, 0.5969, 0.7889], ["O", 0.6042, 0.3298, 0.4484], ["Al", 0.7215, 0.2449, 0.2796], ["O", 0.1236, 0.3387, 0.3669], ["O", 0.5011, 0.3464, 0.6815], ["Al", 0.2357, 0.9734, 0.8364], ["O", 0.9882, 0.2106, 0.8307], ["O", 0.0841, 0.9925, 0.8462], ["Al", 0.458, 0.4797, 0.3432], ["Al", 0.3416, 0.674, 0.2921], ["O", 0.5223, 0.6067, 0.8087], ["O", 0.3472, 0.8289, 0.3139], ["Al", 0.4761, 0.3804, 0.4598], ["O", 0.3268, 0.5987, 0.5509], ["Mg", 0.132, 0.6222, 0.591], ["O", 0.7353, 0.3544, 0.6472], ["O", 0.0076, 0.348, 0.7428], ["O", 0.7902, 0.905, 0.8432], ["Mg", 0.9765, 0.933, 0.3214], ["O", 0.8522, 0.7144, 0.8033], ["Al", 0.3479, 0.45, 0.8032], ["Mg", 0.976, 0.0091, 0.5193], ["O", 0.6268, 0.4229, 0.7992], ["Mg", 0.5041, 0.2627, 0.31], ["O", 0.1417, 0.4892, 0.4612], ["O", 0.8578, 0.0961, 0.5446], ["Mg", 0.6874, 0.2376, 0.4043], ["Mg", 0.4385, 0.7501, 0.5981], ["O", 0.3311, 0.323, 0.8481], ["Al", 0.1733, 0.2225, 0.331], ["Al", 0.3076, 0.1717, 0.5556], ["Al", 0.5091, 0.9737, 0.3295], ["Al", 0.8479, 0.09, 0.3003], ["O", 0.8728, 0.5629, 0.2613], ["Mg", 0.8016, 0.5256, 0.3325], ["O", 0.2687, 0.0504, 0.6664], ["O", 0.4402, 0.5867, 0.6405], ["Mg", 0.55, 0.1861, 0.5099], ["Al", 0.8549, 0.0495, 0.8001], ["O", 0.4549, 0.0919, 0.352], ["Al", 0.8724, 0.7406, 0.6056], ["O", 0.9186, 0.4432, 0.8251], ["O", 0.9748, 0.5307, 0.3582], ["Mg", 0.6962, 0.4807, 0.2237], ["O", 0.1276, 0.2158, 0.6563], ["Mg", 0.8509, 0.8587, 0.7143], ["O", 0.9591, 0.6494, 0.5879], ["O", 0.8586, 0.1036, 0.3705], ["Al", 0.7527, 0.3644, 0.79], ["Al", 0.7038, 0.2041, 0.6807], ["Mg", 0.5848, 0.9214, 0.7107], ["O", 0.0301, 0.1223, 0.2912], ["O", 0.5787, 0.9213, 0.3795], ["O", 0.8759, 0.8103, 0.3829], ["O", 0.6849, 0.8504, 0.6688], ["O", 0.1649, 0.5813, 0.2802], ["O", 0.6685, 0.2207, 0.7457], ["Mg", 0.7703, 0.9975, 0.6148], ["O", 0.8543, 0.4984, 0.737], ["Mg", 0.0857, 0.225, 0.7302], ["O", 0.1327, 0.0593, 0.5711], ["O", 0.9044, 0.7543, 0.9073], ["O", 0.8895, 0.2648, 0.2765], ["Mg", 0.6528, 0.7179, 0.2758], ["O", 0.6109, 0.2879, 0.2447], ["O", 0.3521, 0.0805, 0.8871], ["Mg", 0.1732, 0.1129, 0.4435], ["Mg", 0.2537, 0.9733, 0.3542], ["O", 0.645, 0.2278, 0.8448], ["O", 0.6269, 0.5445, 0.3181], ["O", 0.422, 0.106, 0.5756], ["O", 0.6547, 0.0614, 0.2889], ["O", 0.5655, 0.5305, 0.504], ["Mg", 0.7018, 0.4787, 0.6931], ["Mg", 0.558, 0.3219, 0.6109], ["Mg", 0.8491, 0.4355, 0.5876], ["O", 0.4779, 0.7096, 0.2487], ["O", 0.687, 0.6478, 0.723], ["Al", 0.9935, 0.7949, 0.4228], ["O", 0.0605, 0.9238, 0.4731], ["O", 0.7822, 0.8997, 0.3032], ["O", 0.6794, 0.3569, 0.5475], ["Mg", 0.2806, 0.7168, 0.802], ["O", 0.3137, 0.8089, 0.6299], ["O", 0.6905, 0.8795, 0.4635], ["O", 0.3884, 0.7141, 0.4499], ["Mg", 0.124, 0.7064, 0.3256], ["O", 0.1846, 0.7287, 0.5245], ["O", 0.1692, 0.7962, 0.8318], ["O", 0.8763, 0.301, 0.4409], ["Al", 0.5289, 0.878, 0.4412], ["O", 0.1007, 0.5194, 0.6591], ["Mg", 0.4301, 0.5056, 0.5642], ["Mg", 0.7343, 0.4937, 0.4931], ["O", 0.8543, 0.8079, 0.5464], ["O", 0.5787, 0.0343, 0.4817], ["Mg", 0.4704, 0.26, 0.844], ["Mg", 0.5476, 0.0601, 0.7985], ["Mg", 0.7544, 0.8991, 0.3825], ["O", 0.1386, 0.8033, 0.3929], ["Mg", 0.5846, 0.8112, 0.8151], ["Al", 0.2581, 0.6392, 0.497], ["O", 0.2209, 0.5031, 0.817], ["Mg", 0.3817, 0.1966, 0.729], ["H", 0.1314, 0.8885, 0.2597], ["H", 0.7323, 0.7068, 0.1852], ["H", 0.9566, 0.564, 0.2499], ["H", 0.4713, 0.7108, 0.212], ["H", 0.6966, 0.2348, 0.8754], ["H", 0.3251, 0.0636, 0.9225], ["H", 0.8328, 0.658, 0.9108], ["H", 0.4341, 0.8791, 0.8777]]}, "structure_after_r2scan": {"lattice_angstrom": [[11.0, 0.0, 0.0], [-5.5, 9.526, 0.0], [0.0, 0.0, 26.064]], "sites_fractional": [["Mo", 0.1979, 0.6862, 0.058], ["S", 0.8646, 0.3522, 0.9977], ["S", 0.8648, 0.3532, 0.1179], ["Mo", 0.3647, 0.0196, 0.0579], ["S", 0.0319, 0.687, 0.998], ["S", 0.0307, 0.6855, 0.1179], ["Mo", 0.1979, 0.1868, 0.0584], ["S", 0.8642, 0.8555, 0.9989], ["S", 0.8647, 0.8534, 0.1179], ["Mo", 0.3645, 0.5197, 0.0577], ["S", 0.0313, 0.1861, 0.9981], ["S", 0.032, 0.1879, 0.1184], ["Mo", 0.5313, 0.8532, 0.0577], ["S", 0.1979, 0.5199, 0.9978], ["S", 0.1983, 0.5199, 0.118], ["Mo", 0.5307, 0.3518, 0.0577], ["S", 0.1962, 0.0193, 0.9987], ["S", 0.1979, 0.0194, 0.118], ["Mo", 0.6981, 0.6865, 0.0578], ["S", 0.364, 0.3524, 0.9979], ["S", 0.3651, 0.3535, 0.118], ["Mo", 0.8645, 0.0207, 0.0588], ["S", 0.5316, 0.6865, 0.9977], ["S", 0.531, 0.6864, 0.1173], ["Mo", 0.6977, 0.1864, 0.0581], ["S", 0.3645, 0.8529, 0.9978], ["S", 0.3647, 0.8529, 0.1179], ["Mo", 0.8651, 0.5191, 0.0574], ["S", 0.5316, 0.1861, 0.9979], ["S", 0.5306, 0.1857, 0.1179], ["Mo", 0.0302, 0.8523, 0.0581], ["S", 0.6976, 0.5196, 0.9977], ["S", 0.6982, 0.5173, 0.1169], ["Mo", 0.0316, 0.3535, 0.0579], ["S", 0.6986, 0.0201, 0.9982], ["S", 0.6968, 0.0197, 0.1183], ["Mg", 0.6669, 0.7329, 0.5115], ["Mg", 0.0087, 0.3081, 0.6304], ["Mg", 0.2666, 0.687, 0.6944], ["Al", 0.0027, 0.4907, 0.7167], ["O", 0.0381, 0.1745, 0.4632], ["Mg", 0.0266, 0.7604, 0.5199], ["Mg", 0.3342, 0.3717, 0.6658], ["O", 0.3731, 0.3238, 0.5897], ["O", 0.3646, 0.0837, 0.7913], ["O", 0.285, 0.3363, 0.7451], ["O", 0.9446, 0.0276, 0.7511], ["Mg", 0.9908, 0.5165, 0.4307], ["Mg", 0.133, 0.1809, 0.8586], ["O", 0.6875, 0.3083, 0.3373], ["O", 0.6778, 0.9906, 0.7773], ["Al", 0.1106, 0.0466, 0.6385], ["Al", 0.6919, 0.9893, 0.5162], ["O", 0.693, 0.6604, 0.2129], ["O", 0.1525, 0.082, 0.3693], ["Mg", 0.023, 0.4072, 0.3137], ["O", 0.5325, 0.0416, 0.6664], ["O", 0.995, 0.402, 0.5675], ["O", 0.6141, 0.8563, 0.5636], ["O", 0.0938, 0.8646, 0.2924], ["Al", 0.3708, 0.9891, 0.634], ["Mg", 0.2864, 0.5206, 0.4055], ["O", 0.3408, 0.3099, 0.3094], ["O", 0.4173, 0.7699, 0.745], ["O", 0.8223, 0.1588, 0.6559], ["Al", 0.6021, 0.6607, 0.6668], ["O", 0.9049, 0.6268, 0.4614], ["O", 0.3927, 0.5941, 0.338], ["O", 0.3419, 0.2146, 0.4889], ["Al", 0.0302, 0.3803, 0.8113], ["O", 0.4122, 0.4301, 0.4068], ["O", 0.6946, 0.6069, 0.6256], ["O", 0.1253, 0.6449, 0.747], ["O", 0.9463, 0.8854, 0.6473], ["Mg", 0.9866, 0.3008, 0.5064], ["Al", 0.975, 0.2299, 0.4099], ["Al", 0.9034, 0.8386, 0.8539], ["Mg", 0.9869, 0.6451, 0.7966], ["O", 0.4489, 0.8674, 0.8434], ["Al", 0.6653, 0.5927, 0.7898], ["O", 0.6008, 0.325, 0.4471], ["Al", 0.7084, 0.2363, 0.2776], ["O", 0.1186, 0.3346, 0.3654], ["O", 0.4919, 0.34, 0.6818], ["Al", 0.2288, 0.9673, 0.8369], ["O", 0.9789, 0.2054, 0.8325], ["O", 0.0781, 0.9869, 0.8488], ["Al", 0.4499, 0.4717, 0.34], ["Al", 0.3309, 0.6647, 0.2899], ["O", 0.5157, 0.6014, 0.8095], ["O", 0.3377, 0.8178, 0.3124], ["Al", 0.4719, 0.3752, 0.458], ["O", 0.327, 0.5963, 0.5496], ["Mg", 0.1251, 0.6171, 0.5905], ["O", 0.728, 0.3497, 0.6478], ["O", 0.0005, 0.3432, 0.7441], ["O", 0.7845, 0.9003, 0.8457], ["Mg", 0.9634, 0.9271, 0.3213], ["O", 0.8471, 0.7114, 0.8038], ["Al", 0.3413, 0.4452, 0.8038], ["Mg", 0.9712, 0.0038, 0.5182], ["O", 0.6217, 0.4185, 0.799], ["Mg", 0.49, 0.2548, 0.3063], ["O", 0.1404, 0.4843, 0.4599], ["O", 0.855, 0.0911, 0.5447], ["Mg", 0.6899, 0.2336, 0.4041], ["Mg", 0.4341, 0.7461, 0.5979], ["O", 0.3254, 0.3176, 0.8488], ["Al", 0.1619, 0.2161, 0.329], ["Al", 0.3018, 0.1681, 0.5551], ["Al", 0.495, 0.9691, 0.3276], ["Al", 0.8366, 0.086, 0.299], ["O", 0.87, 0.5618, 0.2632], ["Mg", 0.7944, 0.5131, 0.3341], ["O", 0.2583, 0.0425, 0.6661], ["O", 0.4319, 0.5831, 0.642], ["Mg", 0.5427, 0.1822, 0.5103], ["Al", 0.8475, 0.0432, 0.8018], ["O", 0.4318, 0.0828, 0.3435], ["Al", 0.8626, 0.7348, 0.6042], ["O", 0.9132, 0.4407, 0.8259], ["O", 0.9671, 0.5187, 0.3581], ["Mg", 0.6835, 0.488, 0.2343], ["O", 0.1194, 0.2099, 0.656], ["Mg", 0.8442, 0.8545, 0.7146], ["O", 0.9523, 0.6454, 0.5882], ["O", 0.8517, 0.1056, 0.3693], ["Al", 0.748, 0.3604, 0.7905], ["Al", 0.6969, 0.1986, 0.6807], ["Mg", 0.5781, 0.9163, 0.7116], ["O", 0.0178, 0.1164, 0.2894], ["O", 0.5717, 0.9391, 0.3816], ["O", 0.8625, 0.8074, 0.3837], ["O", 0.6774, 0.8449, 0.6705], ["O", 0.1544, 0.57, 0.2779], ["O", 0.6634, 0.2174, 0.7459], ["Mg", 0.7706, 0.9896, 0.616], ["O", 0.8505, 0.4955, 0.7373], ["Mg", 0.0764, 0.219, 0.7298], ["O", 0.1268, 0.0556, 0.5702], ["O", 0.881, 0.7387, 0.9091], ["O", 0.8774, 0.2593, 0.2743], ["Mg", 0.6404, 0.7177, 0.2749], ["O", 0.6046, 0.288, 0.2425], ["O", 0.3492, 0.0718, 0.8873], ["Mg", 0.1683, 0.1081, 0.4423], ["Mg", 0.2355, 0.9651, 0.3502], ["O", 0.6396, 0.2234, 0.8449], ["O", 0.6162, 0.5302, 0.311], ["O", 0.4147, 0.1018, 0.5762], ["O", 0.6414, 0.0531, 0.2865], ["O", 0.5596, 0.5254, 0.5021], ["Mg", 0.6919, 0.4697, 0.6951], ["Mg", 0.5508, 0.3175, 0.6112], ["Mg", 0.8418, 0.4311, 0.5879], ["O", 0.4642, 0.6966, 0.2452], ["O", 0.6809, 0.6415, 0.7235], ["Al", 0.9823, 0.7895, 0.4219], ["O", 0.0564, 0.9191, 0.4717], ["O", 0.7686, 0.8958, 0.3041], ["O", 0.6721, 0.3533, 0.5476], ["Mg", 0.273, 0.7114, 0.8023], ["O", 0.3073, 0.803, 0.6296], ["O", 0.6824, 0.8779, 0.4628], ["O", 0.3835, 0.7124, 0.4482], ["Mg", 0.1093, 0.6958, 0.3221], ["O", 0.1761, 0.7194, 0.5232], ["O", 0.1578, 0.7887, 0.8324], ["O", 0.8736, 0.2982, 0.4414], ["Al", 0.5211, 0.8797, 0.4422], ["O", 0.0943, 0.5115, 0.6587], ["Mg", 0.4298, 0.5032, 0.5643], ["Mg", 0.7281, 0.4886, 0.493], ["O", 0.8495, 0.8012, 0.544], ["O", 0.5713, 0.0292, 0.4855], ["Mg", 0.4644, 0.2549, 0.8436], ["Mg", 0.5417, 0.056, 0.7983], ["Mg", 0.7447, 0.9014, 0.3833], ["O", 0.1217, 0.7953, 0.3886], ["Mg", 0.5768, 0.8057, 0.8164], ["Al", 0.255, 0.6342, 0.4963], ["O", 0.2139, 0.4973, 0.8189], ["Mg", 0.3722, 0.1879, 0.7283], ["H", 0.1121, 0.8804, 0.2562], ["H", 0.7745, 0.7256, 0.1939], ["H", 0.9425, 0.5466, 0.2494], ["H", 0.4651, 0.7172, 0.2094], ["H", 0.6905, 0.229, 0.8756], ["H", 0.3157, 0.0588, 0.922], ["H", 0.911, 0.6707, 0.9053], ["H", 0.4259, 0.8792, 0.8779]]}, "definitions": "The barrier for holes is the channel's valence edge less the insulator's, and that for electrons is the insulator's conduction edge less the channel's. By our own rule, the glass's valence edge passes over one filled level for every 20 anions, which in oxides usually puts it 0.2 to 0.7 eV under the highest, and with nitrogen can put it further. Its conduction edge passes over up to as many empty levels that are spread over fewer than ten atoms.", "run_times": ["r²SCAN and HSE06 on the channel in our DFT code, 2 runs (3 to 12 atoms): 8 to 30 s each on 16 vCPUs (AMD EPYC, Intel Xeon).", "melt, quench and vibrations of the glass with PET-MAD, 6 runs (132 atoms): 1,480 to 3,333 s each on 4 vCPUs (AMD EPYC, Intel Xeon).", "r²SCAN relaxation of the glass in our DFT code, 6 runs (132 atoms): 103 to 296 s each on 16 vCPUs (AMD EPYC).", "levels of the glass in our DFT code, once with HSE06 and twice with dielectric-dependent PBE0, 6 runs (132 atoms): 271 to 443 s each on 16 vCPUs (AMD EPYC).", "melt and quench of the film with PET-MAD, 16 runs (155 atoms): 2,309 to 3,369 s each on 4 vCPUs (AMD EPYC).", "relaxation of the sheet on the film with PET-MAD and D3, 16 runs (191 atoms): 580 to 854 s each on 4 vCPUs (AMD EPYC).", "r²SCAN+rVV10 relaxation of the stack in our DFT code, 16 runs (191 atoms): 63 to 221 s each on 16 vCPUs (AMD EPYC, Intel Xeon)."]}